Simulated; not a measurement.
{"formula": "Ba3SrTi4O12", "space_group": "I4mm", "property": "point defect", "of": {"defect": "O vacancy", "site": ["O", "8c", 0.2466, 0.2466, 0.4848]}, "method": {"name": "DD-RSH-CAM supercell at one k-point, with the atoms relaxed from where r²SCAN left them after a search in PBEsol, and corrected for its size, with r²SCAN's changes of energy in a larger supercell of 160 atoms", "program": "Our DFT code for the hybrid's energies, with VASP 6.6.1 for the search and the defect's orbitals, our DFT code for the band gap and the permittivities, and pydefect 0.10.1 for the correction", "known_error": "Seven anion vacancies' levels were 0.2 eV from measured ones on average; those tests had no larger supercell and no relaxation in the hybrid. Those checks against measurement, and any on this hybrid's levels in the notes, took its energies from VASP, and weren't repeated with our DFT code's, which are used here."}, "notes": ["An element's sites are numbered in the order in which the structure lists them.", "The remaining notes are on the crystal's structure and ground state.", "The gap in r²SCAN is typically 20 to 30% too narrow, by our tests."], "caution": "Some of these results are doubtful; see the notes after them.", "structure": {"cell": {"a": 7.912, "c": 8.123}, "sites": [["Ba", "2a", 0, 0, 0], ["Ba", "4b", 0, 0.5, 0.0006], ["Sr", "2a", 0, 0, 0.5089], ["Ti", "8c", 0.2492, 0.2492, 0.2591], ["O", "8c", 0.2466, 0.2466, 0.4848], ["O", "8d", 0.2476, 0, 0.7399], ["O", "8d", 0.2492, 0, 0.2408]], "relaxed_in": "r²SCAN", "starting_structure": "an ordered model of a disordered alloy, made by putting other elements into a structure from the Materials Project or the Crystallography Open Database and relaxing it with the learned potential PET-OMat"}, "values": {"host_band_gap_eV": 4.51, "stable_charges": [2, 1, 0], "further_charges_may_be_stable": true, "transition_levels": [{"charges": "+2/+1", "above_valence_band_eV": 3.81, "below_conduction_band_eV": 0.7}, {"charges": "+1/0", "above_valence_band_eV": null, "below_conduction_band_eV": null}], "capture_of_a_carrier": {"charge_before": 1, "captures": "hole", "zero_phonon_line_eV": 3.81, "relaxation_energy_eV": 0.99, "mean_phonon_energy_meV": 88, "huang_rhys_factor": 11.4, "classical_barrier_to_nonradiative_capture_eV": 1.99, "emission_peak_if_radiative_eV": 2.82, "emission_width_at_300_K_eV": 0.72}}, "ground_state": {"method": "r²SCAN", "program": "our DFT code", "energy_above_hull_meV_per_atom": 6, "magnetic_order": "none"}, "notes_on_the_results": {"notes": ["By its imaginary polar vibration the perfect crystal would distort at 0 K, and these numbers are for the undistorted form.", "Charges from +2 to 0 were calculated, in a supercell of 80 atoms whose images lie 11.2 Å apart. There, at one mean-value k-point, away from Γ, VASP relaxed 18 defect structures with PBEsol, and then, with r²SCAN, the best at each charge that the defect held. A relaxation stops, often at its first step in the second functional, once it is predicted to gain under 4 meV more in the first or 8 meV in the second, and that gain is counted. One that runs out of steps may have up to 50 meV left. The size correction (after Kumagai and Oba) uses a static permittivity taken as 26 to over 200 by axis. In our DFT code's perturbation theory with r²SCAN a polar vibration is imaginary, at 106i cm⁻¹, so the crystal has no static permittivity of its own, and that vibration is taken as real and very soft. Each of three sites of O had its own search through the charges. The numbers here are for the site O1, on which the defect costs least in r²SCAN, to within 0.1 eV, in mid-gap.", "VASP then relaxed the perfect cell and two of the defect's structures in DD-RSH-CAM, on the same lattice. The perfect cell's atoms moved by up to 0.06 Å, which gained 0.29 eV, and the defect's structures were given the same moves beforehand. The valence-band top is the perfect cell's highest level, moved by r²SCAN's step from its k-point to the true top. The gap of 4.51 eV is DD-RSH-CAM's by our DFT code on r²SCAN's structure, plus the 0.21 eV by which relaxing widened it at the cell's k-point. DD-RSH-CAM's share of exact exchange falls from 100% at short range to 18% at long range, which is the inverse of the crystal's electronic permittivity, and is half way between at 0.3 Å. Where a band edge is made of d levels whose shell isn't full, DD-RSH-CAM's gap can be far too wide: by 1 to 3 eV in the monoxides from MnO to NiO (Liu et al., 2020, J. Phys.: Condens. Matter 32, 015502). In our tests it is 0.7 eV too wide in TiO₂, whose shell is empty, and in LiCoO₂, whose cobalt has no moment, it is 6.5 eV where HSE06 gives 4.2. Our DFT code then relaxed each of VASP's DD-RSH-CAM supercells further, with its own PAW files, starting from VASP's spins, and sought no other spin. The hybrid's structures, energies and forces, the potentials for its size corrections and the perfect cell's moves, gain and levels are all our DFT code's. VASP's runs give only the shapes and heights of the defect's orbitals, which decide whether a state counts, and the atoms' shares of the spin.", "With r²SCAN, VASP also relaxed the states that are stable or nearly so in a larger supercell, of 160 atoms whose images lie 13.8 Å apart, and corrected them likewise. That changed their energies by 0.00 eV at +2 and +0.08 eV at +1. DD-RSH-CAM wasn't run in that cell, and its energies at those charges are given the same changes.", "As the Fermi level rises through the gap, the defect's charge goes from +2 to +1, then 0. (+2/+1) lies 3.81 eV above the valence-band top and 0.70 eV below the conduction-band bottom. (+1/0) isn't settled: at a charge of 0, a further electron may well be held like the one before it, but this method can't show by how much. It isn't known whether the defect can turn negative.", "Counting from the valence-band top, the study from r²SCAN's energies, in HSE06's gap of 3.3 eV, has (+2/+1) at 3.26 eV; (+1/0) not settled. That puts (+2/+1) 0.07 eV below HSE06's conduction-band bottom. That study's energy at a charge of +1 isn't plain r²SCAN's, whose self-interaction tends to spread a carrier. The trapped electron's energy is taken from its orbital, as calculated in the same structure without that carrier.", "At a charge of +2, its nearest Ti (at first 1.78 Å away) moves about 0.45 Å outwards. At a charge of +1, with one unpaired electron and 92% of the atoms' spin on one Ti, its nearest Ti (at first 1.78 Å away) moves about 0.4 Å outwards.", "At a charge of +1 the defect can capture a hole from the valence-band top, which frees 3.81 eV. The atoms then move, and give 0.99 eV to phonons, so the emission peaks at 2.82 eV. Of that relaxation, 0.20 eV is the correction for the cell's size, mostly for the ions' polarisation beyond it. The motion and its forces are only those within the cell. By the forces that set off that motion, the phonons' mean energy is 88 meV, and so the Huang–Rhys factor is 11. That makes the band 0.70 eV wide at half its height in the cold, and 0.72 eV at 300 K. The two states' parabolas cross 2.0 eV up, which is the classical barrier to capture without light. Any error in DD-RSH-CAM's gap passes into these energies. Stiff modes rule the phonons' mean energy, so the Huang–Rhys factor is a lower bound. This hybrid's light wasn't checked against measurement.", "The levels on the other sites are only for information, and are from r²SCAN's energies in the first supercell, counted from HSE06's valence-band top. On O2 it costs 0.06 eV more in mid-gap, and has (+2/+1) shallow, under 0.01 eV from the conduction-band bottom by a hydrogen-like model; (+1/0) shallow, under 0.01 eV from the conduction-band bottom by a hydrogen-like model. On O3 it costs 0.08 eV more in mid-gap, and has (+2/+1) at 3.27 eV; (+1/0) not settled. So a lower state on another site may have been missed."]}, "run_times": {"this_property": ["Our DFT code, r²SCAN DFPT permittivity and Born charges with their ground state (20 atoms, 4×4×4 k-mesh, further k-points of its own for the field's response): 17 s on 16 vCPUs (AMD EPYC).", "Our DFT code, RPA@r²SCAN dielectric matrix at one q-point with its ground state (20 atoms, 2 k-points, 1,061 empty bands, 150 eV screening cutoff): 23 s on 16 vCPUs (AMD EPYC).", "Our DFT code, DD-RSH-CAM single point (20 atoms, 32 k-points): 48 s on 16 vCPUs (AMD EPYC).", "Our DFT code, r²SCAN single point (20 atoms, 32 k-points): 7 s on 4 vCPUs (AMD EPYC).", "Our DFT code, HSE06 single point (20 atoms, 32 k-points): 40 s on 16 vCPUs (AMD EPYC).", "Our DFT code, r²SCAN single point with band energies (20 atoms, 5×5×5 k-mesh, bands at 4 k-points): 14 s on 4 vCPUs (AMD EPYC).", "Our DFT code, r²SCAN DFPT Γ-point phonons, permittivity and Born charges with their ground state (20 atoms, 4×4×4 k-mesh, further k-points of its own for the field's response): 53 s on 16 vCPUs (AMD EPYC).", "pydefect, finite-size charge corrections, 30 runs: 2 to 12 s each on 4 vCPUs, summing to 2.0 min.", "pydefect, finite-size charge corrections, 3 runs: 3 to 4 s each on 16 vCPUs, summing to 11 s.", "Our DFT code, DD-RSH-CAM single point of a supercell, 2 runs (1 k-point): 48 s (79 atoms) and 2.6 min (80 atoms) on 16 vCPUs (Intel Xeon).", "Our DFT code, DD-RSH-CAM further relaxation of a supercell's atoms, 3 runs (1 k-point): from 16 min (80 atoms, 7 steps) to 43 min (79 atoms, spin-polarised, 11 steps) on 16 vCPUs (Intel Xeon), summing to 81 min.", "Its runs, timed or not, include those on the perfect crystal, and the semilocal search for the defect's structures."]}}